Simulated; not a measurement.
{"formula": "C5H4BF3N2O3", "space_group": "Pca2_1", "property": "Bader charges", "method": {"name": "r²SCAN+rVV10, with Bader's analysis of the density", "program": "our DFT code", "known_error": "In our tests on over 100 crystals, our DFT code's and VASP's mean charges of an element differed by 0.01 e in the median, and by about 0.3 e at most, in perchlorates, where our DFT code's match a calculation with all the electrons."}, "notes": ["Sites are numbered by element in the order of the structure's list, and are given only where an element's atoms differ by 0.05 e or more.", "A Bader charge is not an oxidation state: in a salt it's usually smaller, and in an alloy it also counts how the atoms share the space.", "Our own script averages the atoms' charges, and gives any maximum of the density on a bond between two like atoms of a non-metal or metalloid to those atoms.", "The remaining notes are on the crystal's structure and ground state.", "In a crystal of molecules, the gap in r²SCAN+rVV10 was typically 35 to 45% narrower than by G₀W₀ in our tests."], "structure": {"cell": {"a": 11.717, "b": 5.923, "c": 11.099}, "sites": [["C", "4a", 0.0105, 0.0771, 0], ["C", "4a", 0.0288, 0.7171, 0.4603], ["C", "4a", 0.0301, 0.3866, 0.8679], ["C", "4a", 0.1281, 0.2961, 0.8179], ["C", "4a", 0.165, 0.0916, 0.8619], ["H", "4a", 0.0298, 1.0222, 0.5694], ["H", "4a", 0.1042, 0.6427, 0.4996], ["H", "4a", 0.1744, 0.3799, 0.7464], ["H", "4a", 0.2395, 0.0024, 0.8298], ["B", "4a", 0.1951, 0.7631, 0.1043], ["O", "4a", 0.0361, 0.6861, 0.7357], ["O", "4a", 0.1006, 0.3224, 0.3671], ["O", "4a", 0.1378, 0.7788, 0.9813], ["N", "4a", 0.0152, 0.4001, 0.3195], ["N", "4a", 0.1047, 0.9887, 0.9492], ["F", "4a", 0.1161, 0.7991, 0.1955], ["F", "4a", 0.2201, 0.9264, 0.6092], ["F", "4a", 0.2368, 0.5452, 0.1056]], "relaxed_in": "r²SCAN+rVV10", "starting_structure": "a measured one from the Crystallography Open Database"}, "values": {"mean_charges_e": {"C": 0.29, "H": 0.19, "B": 2.5, "O": -0.59, "N": -0.18, "F": -0.86}, "charges_of_unlike_sites_e": {"C1": 0.49, "C2": 0.1, "C3": 0.25, "C4": 0.1, "C5": 0.49, "O1": -0.46, "O2": -0.47, "O3": -0.83, "N1": 0.42, "N2": -0.78}, "mean_basin_volumes_Å3": {"C": 10.1, "H": 5.2, "B": 1.1, "O": 15.6, "N": 8.0, "F": 16.6}}, "ground_state": {"method": "r²SCAN+rVV10", "program": "our DFT code", "energy_above_hull_meV_per_atom": 459, "magnetic_order": "none"}, "notes_on_the_results": {"notes": ["The basins leave out 4% of the cell, where the density is under 0.001 electrons per bohr³."]}, "run_times": {"this_property": ["Our DFT code, r²SCAN+rVV10 single point with Bader charges (72 atoms, 60 k-points): 85 s on 16 vCPUs (Intel Xeon)."]}}